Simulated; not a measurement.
{"formula": "Ce3AlC", "space_group": "Pm-3m", "property": "shifts of the vibrations at Γ with pressure", "method": {"name": "harmonic modes at Γ, from force constants by displacements in r²SCAN, in cells with 2% less and more volume, with the shape and atoms relaxed, in the same magnetic order", "program": "The DFT code, with our own scripts for the modes and their slopes", "known_error": "In our only test on a metal, Sb, the slope was nearly twice the measured one, while in 14 insulators without moments, half of 62 measured slopes, all under 10 cm⁻¹ per GPa, were met within 0.4."}, "notes": ["A Grüneisen parameter is −d ln ν/d ln V, and a slope is that times the frequency over the bulk modulus, both at zero pressure and 0 K.", "In our tests, two codes' Grüneisen parameters differed by up to 0.15 for lines above 170 cm⁻¹, and mostly by up to 0.4 for those from 90 to 150, and none under 90 was compared. For a line near 90 cm⁻¹ that pressure softens fast, they were −5.9 and −4.4.", "In our tests on 20 non-magnetic metals in r²SCAN, 1.5 times the k-points along each axis changed the highest line's Grüneisen parameter by 3% or less in 18, and by 10 and 14% in the other two.", "The k-points can move a metal's low modes far: in our tests a denser mesh raised one by half in one metal, and made a large imaginary one real in another.", "The remaining notes are on the crystal's structure and ground state.", "r²SCAN leaves the 4f electron of trivalent Ce at the Fermi level, which can make an insulator a metal. A partly filled 4f shell has several states in r²SCAN, and a calculation can end in one that is up to 0.1 eV per atom above the lowest.", "r²SCAN can give a metal moments that are too large, or that the real one lacks, and can choose the wrong order."], "caution": "Some of these results are doubtful; see the notes after them.", "structure": {"cell": {"a": 4.986}, "sites": [["Ce", "3c", 0, 0.5, 0.5], ["Al", "1a", 0, 0, 0], ["C", "1b", 0.5, 0.5, 0.5]], "relaxed_in": "r²SCAN", "starting_structure": "a calculated one from the Materials Project"}, "values": {"highest_mode_slope_cm-1_per_GPa": 13.2, "highest_mode_gruneisen_parameter": 2.67, "least_gruneisen_parameter_of_modes_from_50_cm-1": -0.7, "modes": [{"frequency_cm-1": 73, "symmetry": "T2u", "allowed_in": "neither Raman nor infrared", "gruneisen_parameter": 0.1, "slope_cm-1_per_GPa": 0.1, "kinetic_energy_and_motion": "Ce 100%"}, {"frequency_cm-1": 126, "symmetry": "T1u", "allowed_in": "infrared", "gruneisen_parameter": -0.7, "slope_cm-1_per_GPa": -1.5, "kinetic_energy_and_motion": "Ce 94%"}, {"frequency_cm-1": 152, "symmetry": "T1u", "allowed_in": "infrared", "gruneisen_parameter": 2.0, "slope_cm-1_per_GPa": 5.3, "kinetic_energy_and_motion": "Al 94%"}, {"frequency_cm-1": 289, "symmetry": "T1u", "allowed_in": "infrared", "gruneisen_parameter": 2.67, "slope_cm-1_per_GPa": 13.2, "kinetic_energy_and_motion": "C 92%; stretches Ce–C"}], "bulk_modulus_GPa": 58}, "ground_state": {"method": "r²SCAN", "program": "dft", "energy_above_hull_meV_per_atom": 0, "magnetic_order": "ferromagnetic"}, "notes_on_the_results": {"notes": ["If it's really a metal, free electrons largely hide the infrared lines.", "A separate calculation of its harmonic spectrum, by frozen waves, found no imaginary mode at its own wavevectors."]}, "run_times": {"this_property": ["r²SCAN relaxation in a fixed cell, 3 runs (5 atoms, 686 k-points, spin-polarised, 1 step): 13 to 19 s each on 16 vCPUs (AMD EPYC), summing to 50 s.", "r²SCAN finite-difference Γ-point phonons with their ground state, 3 runs (5 atoms, 686 k-points, spin-polarised): 71 to 75 s each on 16 vCPUs (Intel Xeon), summing to 3.7 min.", "Together these used 72 vCPU-minutes."]}}